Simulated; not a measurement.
{"material": "amorphous Ti₀.₆Hf₀.₄O₁.₇₁N₀.₁₉ on Si", "family": "amorphous insulators on silicon, germanium and other cubic channels", "design": {"channel": "Si", "host": "Ti", "guest": "Hf", "share": 0.4, "nitrogen": 0.1}, "what": "one periodic stack of amorphous Ti₀.₆Hf₀.₄O₁.₇₁N₀.₁₉ and Si(001), with two interfaces", "formula": "Hf16Ti24N10O81Si88", "method": "A stack is periodic, with two abrupt interfaces on Si(001), and has no native oxide, interlayer, hydrogen or fixed charge. The insulator has just enough extra anions to take the electrons of the faces' cut bonds. The insulator was melted and quenched between the faces by the learned potential PET-MAD, with every mass set to 25 u, under restraints that keep the channel whole, its back bonds free of anions, the anions apart and the film unpolarised. Then r²SCAN relaxed it for up to about eight steps at one k-point, with the channel's inner planes held, and lined up the two sides by the potentials at their atoms. The insulator's edges are medians over 6 cells of the glass alone, which PET-MAD quenched and r²SCAN relaxed. They are from PBE0 with 1/ε∞ of exact exchange, in one snapshot of PET-MAD's zero-point and 300 K vibrations. The channel's edges are HSE06's at r²SCAN's lattice, with the valence edge raised as spin–orbit coupling raises r²SCAN's. The code is our DFT code, but for the channel's lattice and spin–orbit shift and the glass's ε∞, which are VASP's.", "check_against_measurements": {"summary": "This method failed its check, against internal photoemission from one group on 12 channels and photoemission from seven groups on silicon. Between channels, a change in the insulator's conduction edge over the channel's valence edge was 0.68 eV off (root mean square), where 0.5 was allowed and predicting no change gives 0.70. A change of insulator was 0.69 eV off for electrons, against 0.64, and 0.87 for holes, against 0.92. Without silica, both were about twice as far off as predicting no change. Against internal photoemission, the conduction edges of insulators other than silica lay 0.5 eV too low on silicon, on average, and 0.5 eV too high on germanium. Barriers for holes were 0.7 eV too high on average, and Al₂O₃'s and HfO₂'s on silicon 0.9 to 2.3 eV too high. Nine of the alloy channels weren't compared, SiGe among them. The channel's gap, which the barrier for electrons subtracts, is unchecked, as are the density, the permittivity and the bonds.", "properties": {}}, "caveats": ["The potential feels no long-range field, and it sets where the ions near the interface end up, and so the interface's dipole. Melting eight pairs again in r²SCAN moved their mean barriers by up to 0.7 eV, and the standard errors leave that out.", "A stack has a gap if r²SCAN gives it over 0.3 eV at its one k-point. The others are averaged in, and the mean is unsound if they are the majority.", "By our own rule, a cell is partly crystallised if its cations' strongest Bragg peak is over half a perfect crystal's. Glassy ones have 0.15 to 0.4 of it, and some lie between.", "The hybrid's gaps of these glasses can miss those of real films by about 2 eV either way. Silica's is 9.9 eV against a measured 8.9 (Afanas'ev and Stesmans, 2000)."], "against_photoemission": "This very pair wasn't compared. In the check's TiO₂ on Si, the barrier for holes is 1.13 eV above one group's measured value. Nitrogen moves the valence edge, and this design may miss by another amount.", "this_stack": {"electron_barrier_ev": 0.388, "hole_barrier_ev": 2.781, "r2scan_gap_at_one_k_point_ev": 0.385}, "mean_of_all_stacks": {"electron_barrier_ev": null, "hole_barrier_ev": null, "percent_with_a_gap": 20.0}, "partly_crystallised": false, "strongest_bragg_peak_of_the_cations": 0.247, "mean_atom_of_the_channel_faces": {"bonds_to_insulator_anions": 2.0, "bonds_to_insulator_cations": 0.062, "bonds_along_the_face": 0.0, "share_with_under_four_bonds": 0.0}, "largest_force_left_ev_angstrom": 0.08, "quench_ps": 13.8, "structure_from_learned_potential": {"lattice_angstrom": [[10.88, 0.0, 0.0], [0.0, 10.88, 0.0], [0.0, 0.0, 30.046]], "sites_fractional": [["Si", 0.9772, 0.9765, 0.4613], ["Si", 0.254, 0.2688, 0.4498], ["Si", 0.0301, 0.5162, 0.4416], ["Si", 0.2328, 0.7234, 0.4587], ["Si", 0.5255, 0.0122, 0.4591], ["Si", 0.7138, 0.2381, 0.4596], ["Si", 0.4695, 0.4674, 0.4534], ["Si", 0.7854, 0.7535, 0.4514], ["Si", 0.1322, 0.373, 0.3989], ["Si", 0.3739, 0.1161, 0.4129], ["Si", 0.1278, 0.8765, 0.414], ["Si", 0.376, 0.625, 0.4104], ["Si", 0.6167, 0.3682, 0.4077], ["Si", 0.871, 0.1282, 0.4159], ["Si", 0.631, 0.8706, 0.4119], ["Si", 0.88, 0.6215, 0.4018], ["Si", 0.9931, 0.2442, 0.3634], ["Si", 0.2495, 0.9974, 0.3652], ["Si", 0.0068, 0.7559, 0.3623], ["Si", 0.2571, 0.5067, 0.36], ["Si", 0.4932, 0.2432, 0.3631], ["Si", 0.7522, 0.0017, 0.3654], ["Si", 0.5021, 0.7508, 0.3649], ["Si", 0.745, 0.4948, 0.3624], ["Si", 0.125, 0.125, 0.3168], ["Si", 0.375, 0.375, 0.3168], ["Si", 0.125, 0.625, 0.3168], ["Si", 0.375, 0.875, 0.3168], ["Si", 0.625, 0.125, 0.3168], ["Si", 0.875, 0.375, 0.3168], ["Si", 0.625, 0.625, 0.3168], ["Si", 0.875, 0.875, 0.3168], ["Si", 0.0, 0.0, 0.2716], ["Si", 0.25, 0.25, 0.2716], ["Si", 0.0, 0.5, 0.2716], ["Si", 0.25, 0.75, 0.2716], ["Si", 0.5, 0.0, 0.2716], ["Si", 0.75, 0.25, 0.2716], ["Si", 0.5, 0.5, 0.2716], ["Si", 0.75, 0.75, 0.2716], ["Si", 0.125, 0.375, 0.2263], ["Si", 0.375, 0.125, 0.2263], ["Si", 0.125, 0.875, 0.2263], ["Si", 0.375, 0.625, 0.2263], ["Si", 0.625, 0.375, 0.2263], ["Si", 0.875, 0.125, 0.2263], ["Si", 0.625, 0.875, 0.2263], ["Si", 0.875, 0.625, 0.2263], ["Si", 0.0, 0.25, 0.181], ["Si", 0.25, 0.0, 0.181], ["Si", 0.0, 0.75, 0.181], ["Si", 0.25, 0.5, 0.181], ["Si", 0.5, 0.25, 0.181], ["Si", 0.75, 0.0, 0.181], ["Si", 0.5, 0.75, 0.181], ["Si", 0.75, 0.5, 0.181], ["Si", 0.125, 0.125, 0.1358], ["Si", 0.375, 0.375, 0.1358], ["Si", 0.125, 0.625, 0.1358], ["Si", 0.375, 0.875, 0.1358], ["Si", 0.625, 0.125, 0.1358], ["Si", 0.875, 0.375, 0.1358], ["Si", 0.625, 0.625, 0.1358], ["Si", 0.875, 0.875, 0.1358], ["Si", 0.0059, 0.9947, 0.0911], ["Si", 0.2385, 0.2593, 0.0898], ["Si", 0.9917, 0.5072, 0.0885], ["Si", 0.2492, 0.7457, 0.0893], ["Si", 0.5033, 0.0018, 0.0914], ["Si", 0.7496, 0.2478, 0.0903], ["Si", 0.5025, 0.5011, 0.089], ["Si", 0.7432, 0.7536, 0.091], ["Si", 0.1098, 0.3838, 0.0406], ["Si", 0.3782, 0.1356, 0.0512], ["Si", 0.122, 0.8676, 0.043], ["Si", 0.3773, 0.6262, 0.0423], ["Si", 0.6295, 0.3738, 0.0436], ["Si", 0.8767, 0.1171, 0.0486], ["Si", 0.624, 0.8773, 0.0436], ["Si", 0.8524, 0.6263, 0.0434], ["Si", 0.9614, 0.2601, 0.0001], ["Si", 0.2753, 0.9924, 0.0098], ["Si", 0.9654, 0.7631, 0.9994], ["Si", 0.2704, 0.4796, 0.9976], ["Si", 0.4782, 0.2734, 0.0018], ["Si", 0.7736, 0.9807, 0.0006], ["Si", 0.4761, 0.7808, 0.9976], ["Si", 0.7042, 0.5218, 0.9911], ["O", 0.7704, 0.3025, 0.6195], ["Ti", 0.9549, 0.537, 0.6938], ["Ti", 0.2713, 0.6099, 0.5576], ["O", 0.9201, 0.7173, 0.5702], ["Ti", 0.5266, 0.6525, 0.6346], ["Hf", 0.4139, 0.2825, 0.9013], ["O", 0.4627, 0.9608, 0.7993], ["N", 0.2814, 0.7432, 0.513], ["O", 0.1733, 0.6267, 0.6087], ["Hf", 0.6116, 0.3819, 0.8318], ["Ti", 0.5751, 0.6024, 0.9207], ["O", 0.3984, 0.8636, 0.7187], ["O", 0.393, 0.5234, 0.7108], ["O", 0.6214, 0.1231, 0.4737], ["O", 0.558, 0.7403, 0.7781], ["O", 0.5848, 0.6511, 0.698], ["O", 0.5875, 0.4952, 0.638], ["O", 0.3746, 0.7079, 0.6613], ["O", 0.5181, 0.7512, 0.9468], ["Ti", 0.7529, 0.2052, 0.9297], ["Hf", 0.1057, 0.0421, 0.5683], ["O", 0.2128, 0.0718, 0.6426], ["Ti", 0.3434, 0.4575, 0.7719], ["Hf", 0.0391, 0.0354, 0.6725], ["O", 0.943, 0.4967, 0.8296], ["O", 0.7558, 0.0618, 0.8219], ["N", 0.7405, 0.3365, 0.5028], ["O", 0.3456, 0.6562, 0.779], ["O", 0.6561, 0.0565, 0.6209], ["O", 0.2143, 0.8666, 0.592], ["Ti", 0.2175, 0.6675, 0.9088], ["O", 0.2727, 0.8874, 0.8468], ["O", 0.951, 0.6139, 0.7583], ["N", 0.0862, 0.6345, 0.8672], ["Hf", 0.8147, 0.9734, 0.767], ["N", 0.9461, 0.6883, 0.6696], ["Ti", 0.9761, 0.6775, 0.8213], ["O", 0.9914, 0.3592, 0.752], ["O", 0.5192, 0.4262, 0.7712], ["O", 0.7732, 0.3106, 0.8004], ["Ti", 0.3435, 0.8951, 0.5403], ["O", 0.5714, 0.285, 0.6839], ["O", 0.1536, 0.8496, 0.6799], ["O", 0.6612, 0.0016, 0.7322], ["Hf", 0.0414, 0.7635, 0.7241], ["O", 0.1445, 0.1389, 0.7196], ["O", 0.4286, 0.1526, 0.7527], ["Hf", 0.042, 0.7761, 0.616], ["O", 0.2365, 0.5465, 0.9511], ["O", 0.5154, 0.5033, 0.5028], ["N", 0.9727, 0.0869, 0.7907], ["O", 0.2098, 0.8157, 0.9338], ["O", 0.8481, 0.6959, 0.8613], ["O", 0.8916, 0.17, 0.895], ["O", 0.7841, 0.4719, 0.7184], ["Ti", 0.4424, 0.6992, 0.7276], ["Ti", 0.7641, 0.7191, 0.5565], ["O", 0.8329, 0.3008, 0.9725], ["Ti", 0.8631, 0.1828, 0.8323], ["O", 0.231, 0.298, 0.8985], ["O", 0.6494, 0.7567, 0.6113], ["O", 0.4756, 0.9396, 0.503], ["O", 0.0668, 0.8127, 0.7917], ["Hf", 0.5995, 0.4553, 0.7063], ["Hf", 0.269, 0.9752, 0.9107], ["O", 0.9351, 0.4063, 0.5638], ["O", 0.7161, 0.5465, 0.5641], ["O", 0.0647, 0.2251, 0.578], ["Hf", 0.9224, 0.5763, 0.9089], ["O", 0.3838, 0.8999, 0.9902], ["N", 0.0434, 0.2768, 0.8369], ["O", 0.7082, 0.5373, 0.8103], ["O", 0.6785, 0.2673, 0.8802], ["Hf", 0.4178, 0.7714, 0.8267], ["O", 0.8073, 0.8053, 0.7892], ["Ti", 0.074, 0.2251, 0.9022], ["O", 0.1585, 0.2506, 0.4917], ["Hf", 0.3031, 0.2029, 0.6942], ["Hf", 0.3201, 0.9115, 0.6512], ["O", 0.2792, 0.3501, 0.6563], ["Ti", 0.3889, 0.1126, 0.8149], ["Ti", 0.8673, 0.4422, 0.7757], ["O", 0.2404, 0.0694, 0.9654], ["O", 0.5554, 0.5491, 0.9809], ["Ti", 0.8255, 0.464, 0.5211], ["O", 0.2638, 0.0313, 0.5321], ["O", 0.9793, 0.4447, 0.4863], ["O", 0.3625, 0.365, 0.4643], ["O", 0.0165, 0.0132, 0.5114], ["O", 0.7694, 0.6629, 0.4958], ["O", 0.9972, 0.6775, 0.9562], ["O", 0.2039, 0.4602, 0.5419], ["Ti", 0.6171, 0.9204, 0.5913], ["O", 0.9444, 0.927, 0.7182], ["O", 0.1368, 0.5852, 0.7065], ["Ti", 0.6914, 0.7021, 0.8164], ["O", 0.3933, 0.098, 0.8835], ["O", 0.7262, 0.0576, 0.9572], ["O", 0.1235, 0.6187, 0.4622], ["O", 0.0067, 0.4317, 0.6507], ["O", 0.4458, 0.9017, 0.596], ["O", 0.4237, 0.0562, 0.6773], ["Ti", 0.0937, 0.22, 0.7757], ["Ti", 0.0831, 0.3536, 0.5323], ["N", 0.4197, 0.58, 0.5874], ["O", 0.2635, 0.3319, 0.7472], ["O", 0.2481, 0.4581, 0.8218], ["O", 0.3647, 0.3644, 0.9824], ["N", 0.2248, 0.1158, 0.8027], ["O", 0.8728, 0.8757, 0.9842], ["N", 0.7433, 0.5543, 0.9355], ["O", 0.0486, 0.2056, 0.9613], ["O", 0.7108, 0.88, 0.5448], ["O", 0.532, 0.2323, 0.9528], ["O", 0.5187, 0.455, 0.8877], ["O", 0.9468, 0.1852, 0.6615], ["Hf", 0.1174, 0.9779, 0.8221], ["O", 0.1127, 0.0467, 0.8854], ["Ti", 0.94, 0.3038, 0.6199], ["Ti", 0.4967, 0.0044, 0.7357], ["Ti", 0.1019, 0.435, 0.8521], ["O", 0.4553, 0.273, 0.8347], ["O", 0.8788, 0.863, 0.4665], ["O", 0.0175, 0.4142, 0.9092], ["Ti", 0.6288, 0.2246, 0.6299], ["Hf", 0.2562, 0.5293, 0.6612], ["O", 0.5833, 0.7211, 0.8626], ["Hf", 0.554, 0.4543, 0.565], ["N", 0.9938, 0.9549, 0.6134], ["O", 0.5317, 0.283, 0.586], ["O", 0.357, 0.6667, 0.8771]]}, "structure_after_r2scan": {"lattice_angstrom": [[10.88, 0.0, 0.0], [0.0, 10.88, 0.0], [0.0, 0.0, 30.046]], "sites_fractional": [["Si", 0.9784, 0.9763, 0.4584], ["Si", 0.2557, 0.2669, 0.4483], ["Si", 0.0326, 0.5151, 0.44], ["Si", 0.2323, 0.7219, 0.4564], ["Si", 0.5319, 0.0117, 0.4625], ["Si", 0.7154, 0.2405, 0.4583], ["Si", 0.4675, 0.4677, 0.4529], ["Si", 0.7895, 0.7514, 0.4486], ["Si", 0.134, 0.3712, 0.3978], ["Si", 0.3763, 0.1117, 0.4148], ["Si", 0.1292, 0.8771, 0.413], ["Si", 0.376, 0.6239, 0.4096], ["Si", 0.6156, 0.3694, 0.4077], ["Si", 0.872, 0.1293, 0.4157], ["Si", 0.6307, 0.8688, 0.4133], ["Si", 0.8821, 0.6185, 0.3998], ["Si", 0.993, 0.244, 0.3627], ["Si", 0.2515, 0.9977, 0.3647], ["Si", 0.0079, 0.7559, 0.3615], ["Si", 0.2572, 0.5063, 0.3593], ["Si", 0.4929, 0.2421, 0.3634], ["Si", 0.7512, 0.0018, 0.3656], ["Si", 0.502, 0.7512, 0.3646], ["Si", 0.7441, 0.4933, 0.3616], ["Si", 0.125, 0.125, 0.3168], ["Si", 0.375, 0.375, 0.3168], ["Si", 0.125, 0.625, 0.3168], ["Si", 0.375, 0.875, 0.3168], ["Si", 0.625, 0.125, 0.3168], ["Si", 0.875, 0.375, 0.3168], ["Si", 0.625, 0.625, 0.3168], ["Si", 0.875, 0.875, 0.3168], ["Si", 0.0, 0.0, 0.2716], ["Si", 0.25, 0.25, 0.2716], ["Si", 0.0, 0.5, 0.2716], ["Si", 0.25, 0.75, 0.2716], ["Si", 0.5, 0.0, 0.2716], ["Si", 0.75, 0.25, 0.2716], ["Si", 0.5, 0.5, 0.2716], ["Si", 0.75, 0.75, 0.2716], ["Si", 0.125, 0.375, 0.2263], ["Si", 0.375, 0.125, 0.2263], ["Si", 0.125, 0.875, 0.2263], ["Si", 0.375, 0.625, 0.2263], ["Si", 0.625, 0.375, 0.2263], ["Si", 0.875, 0.125, 0.2263], ["Si", 0.625, 0.875, 0.2263], ["Si", 0.875, 0.625, 0.2263], ["Si", 0.0, 0.25, 0.181], ["Si", 0.25, 0.0, 0.181], ["Si", 0.0, 0.75, 0.181], ["Si", 0.25, 0.5, 0.181], ["Si", 0.5, 0.25, 0.181], ["Si", 0.75, 0.0, 0.181], ["Si", 0.5, 0.75, 0.181], ["Si", 0.75, 0.5, 0.181], ["Si", 0.125, 0.125, 0.1358], ["Si", 0.375, 0.375, 0.1358], ["Si", 0.125, 0.625, 0.1358], ["Si", 0.375, 0.875, 0.1358], ["Si", 0.625, 0.125, 0.1358], ["Si", 0.875, 0.375, 0.1358], ["Si", 0.625, 0.625, 0.1358], ["Si", 0.875, 0.875, 0.1358], ["Si", 0.0065, 0.9948, 0.0909], ["Si", 0.2411, 0.2581, 0.0891], ["Si", 0.9928, 0.5068, 0.0882], ["Si", 0.2505, 0.7452, 0.0887], ["Si", 0.5033, 0.0027, 0.0911], ["Si", 0.7504, 0.2478, 0.0902], ["Si", 0.5029, 0.5018, 0.0886], ["Si", 0.7431, 0.754, 0.0904], ["Si", 0.1138, 0.3855, 0.0396], ["Si", 0.3824, 0.1367, 0.0491], ["Si", 0.1247, 0.8691, 0.0424], ["Si", 0.38, 0.6271, 0.0407], ["Si", 0.6305, 0.3739, 0.0429], ["Si", 0.8787, 0.1185, 0.048], ["Si", 0.6245, 0.8805, 0.0427], ["Si", 0.8557, 0.6282, 0.0428], ["Si", 0.9671, 0.2603, 0.9996], ["Si", 0.2774, 0.9932, 0.0087], ["Si", 0.9675, 0.7667, 0.9993], ["Si", 0.275, 0.4798, 0.9957], ["Si", 0.4835, 0.2744, 0.9989], ["Si", 0.7766, 0.9829, 0.0001], ["Si", 0.479, 0.784, 0.9957], ["Si", 0.7109, 0.5208, 0.9914], ["O", 0.7626, 0.2957, 0.6133], ["Ti", 0.9606, 0.5459, 0.6898], ["Ti", 0.2784, 0.6029, 0.5537], ["O", 0.9277, 0.7166, 0.5674], ["Ti", 0.5317, 0.6621, 0.6299], ["Hf", 0.4159, 0.2893, 0.8984], ["O", 0.4733, 0.9648, 0.7959], ["N", 0.2876, 0.7412, 0.5105], ["O", 0.1814, 0.6319, 0.6039], ["Hf", 0.6203, 0.3836, 0.8285], ["Ti", 0.5854, 0.601, 0.9202], ["O", 0.4126, 0.872, 0.715], ["O", 0.4065, 0.5309, 0.707], ["O", 0.626, 0.1247, 0.4742], ["O", 0.5706, 0.7417, 0.775], ["O", 0.5948, 0.6606, 0.6924], ["O", 0.5971, 0.5038, 0.6339], ["O", 0.3818, 0.716, 0.6587], ["O", 0.5256, 0.75, 0.9455], ["Ti", 0.7564, 0.208, 0.9296], ["Hf", 0.1066, 0.044, 0.5644], ["O", 0.2191, 0.0774, 0.6396], ["Ti", 0.354, 0.4637, 0.768], ["Hf", 0.0454, 0.0399, 0.67], ["O", 0.9625, 0.4943, 0.8222], ["O", 0.76, 0.0634, 0.8203], ["N", 0.7347, 0.3406, 0.502], ["O", 0.3555, 0.6653, 0.7751], ["O", 0.6432, 0.0555, 0.6046], ["O", 0.2144, 0.8734, 0.5886], ["Ti", 0.2278, 0.6675, 0.9058], ["O", 0.2888, 0.8961, 0.8449], ["O", 0.961, 0.6172, 0.7542], ["N", 0.0957, 0.628, 0.8654], ["Hf", 0.8209, 0.9776, 0.7653], ["N", 0.9503, 0.6988, 0.6673], ["Ti", 0.9879, 0.6718, 0.8185], ["O", 0.9964, 0.3519, 0.7478], ["O", 0.5288, 0.4314, 0.7682], ["O", 0.7794, 0.3108, 0.7964], ["Ti", 0.3347, 0.8915, 0.5411], ["O", 0.5724, 0.2903, 0.6791], ["O", 0.1624, 0.8555, 0.678], ["O", 0.6707, 0.0127, 0.7292], ["Hf", 0.0502, 0.77, 0.7219], ["O", 0.1494, 0.148, 0.7165], ["O", 0.4336, 0.1574, 0.7513], ["Hf", 0.0454, 0.7774, 0.6128], ["O", 0.2434, 0.5464, 0.9485], ["O", 0.5063, 0.5088, 0.503], ["N", 0.9788, 0.084, 0.7908], ["O", 0.2082, 0.8166, 0.9282], ["O", 0.859, 0.6889, 0.8584], ["O", 0.8977, 0.1639, 0.896], ["O", 0.7896, 0.4755, 0.7154], ["Ti", 0.456, 0.7073, 0.7239], ["Ti", 0.7705, 0.7221, 0.5528], ["O", 0.838, 0.3024, 0.9715], ["Ti", 0.8612, 0.1873, 0.8348], ["O", 0.2322, 0.307, 0.8932], ["O", 0.6379, 0.7636, 0.5974], ["O", 0.499, 0.9502, 0.5128], ["O", 0.0778, 0.8116, 0.7906], ["Hf", 0.6057, 0.4593, 0.7009], ["Hf", 0.2827, 0.9758, 0.9117], ["O", 0.9352, 0.4017, 0.5607], ["O", 0.7217, 0.5475, 0.5611], ["O", 0.0638, 0.224, 0.5762], ["Hf", 0.9302, 0.5787, 0.9093], ["O", 0.3823, 0.9002, 0.9843], ["N", 0.0416, 0.2756, 0.8358], ["O", 0.7179, 0.5384, 0.8088], ["O", 0.7045, 0.2718, 0.8754], ["Hf", 0.4299, 0.7754, 0.8236], ["O", 0.8164, 0.8104, 0.7879], ["Ti", 0.0775, 0.2235, 0.9008], ["O", 0.1572, 0.2466, 0.4894], ["Hf", 0.3077, 0.2115, 0.6903], ["Hf", 0.3278, 0.9194, 0.6491], ["O", 0.283, 0.3584, 0.652], ["Ti", 0.3939, 0.1124, 0.813], ["Ti", 0.8752, 0.4376, 0.771], ["O", 0.2407, 0.0712, 0.9644], ["O", 0.5615, 0.5436, 0.978], ["Ti", 0.8265, 0.4653, 0.5183], ["O", 0.2621, 0.0262, 0.5253], ["O", 0.9796, 0.4407, 0.4838], ["O", 0.3623, 0.3637, 0.4638], ["O", 0.013, 0.0147, 0.5091], ["O", 0.7732, 0.6597, 0.4926], ["O", 0.0019, 0.6821, 0.9557], ["O", 0.206, 0.4553, 0.5396], ["Ti", 0.6038, 0.9307, 0.5698], ["O", 0.9537, 0.9318, 0.7168], ["O", 0.1441, 0.5897, 0.6998], ["Ti", 0.7024, 0.7035, 0.8147], ["O", 0.3974, 0.1053, 0.8825], ["O", 0.7284, 0.0594, 0.956], ["O", 0.1222, 0.6187, 0.4624], ["O", 0.9889, 0.4341, 0.6465], ["O", 0.441, 0.8977, 0.5945], ["O", 0.432, 0.0663, 0.6741], ["Ti", 0.0887, 0.212, 0.7749], ["Ti", 0.0833, 0.3502, 0.5301], ["N", 0.4201, 0.5752, 0.5876], ["O", 0.2818, 0.3405, 0.7416], ["O", 0.255, 0.4582, 0.8178], ["O", 0.368, 0.3635, 0.9792], ["N", 0.2292, 0.1147, 0.7998], ["O", 0.8748, 0.878, 0.9826], ["N", 0.7526, 0.5565, 0.9359], ["O", 0.0541, 0.209, 0.96], ["O", 0.7331, 0.8804, 0.5365], ["O", 0.5404, 0.2393, 0.949], ["O", 0.5292, 0.4553, 0.8846], ["O", 0.9437, 0.184, 0.6588], ["Hf", 0.1277, 0.976, 0.8226], ["O", 0.1266, 0.05, 0.8847], ["Ti", 0.9329, 0.301, 0.6165], ["Ti", 0.5058, 0.015, 0.7325], ["Ti", 0.1131, 0.4331, 0.851], ["O", 0.4661, 0.2725, 0.8327], ["O", 0.8857, 0.8584, 0.463], ["O", 0.0183, 0.4153, 0.907], ["Ti", 0.6213, 0.2187, 0.6247], ["Hf", 0.2714, 0.5384, 0.6564], ["O", 0.5929, 0.7256, 0.8599], ["Hf", 0.561, 0.4539, 0.5632], ["N", 0.9988, 0.9569, 0.611], ["O", 0.5239, 0.2853, 0.5836], ["O", 0.3647, 0.6695, 0.8728]]}, "definitions": "The barrier for holes is the channel's valence edge less the insulator's, and that for electrons is the insulator's conduction edge less the channel's. By our own rule, the glass's valence edge passes over one filled level for every 20 anions, which in oxides usually puts it 0.2 to 0.7 eV under the highest, and with nitrogen can put it further. Its conduction edge passes over up to as many empty levels that are spread over fewer than ten atoms.", "notes_on_the_results": {"why_null": "Most of this design's stacks have no gap, so charge can cross their interfaces and pin the line-up. The mean barriers are left null, as are those of each stack with no gap."}, "run_times": ["r²SCAN and HSE06 on the channel's crystal in our DFT code (8 atoms): 26 s on 16 vCPUs (Intel Xeon).", "melt, quench and vibrations of the glass with PET-MAD, 6 runs (102 atoms): 1,006 to 1,178 s each on 4 vCPUs (Intel Xeon).", "r²SCAN relaxation of the glass in our DFT code, 6 runs (102 atoms): 224 to 1,643 s each on 16 vCPUs (AMD EPYC, Intel Xeon).", "levels of the glass in our DFT code, once with HSE06 and twice with dielectric-dependent PBE0, 6 runs (102 atoms): 353 to 1,717 s each on 16 vCPUs (AMD EPYC).", "melt and quench of the insulator on the channel with PET-MAD, 10 runs (219 atoms): 956 to 1,592 s each on 16 vCPUs (AMD EPYC, Intel Xeon).", "r²SCAN relaxation of the stack in our DFT code, 10 runs (219 atoms): 168 to 379 s each on 16 vCPUs (AMD EPYC, Intel Xeon)."]}